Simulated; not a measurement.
{"formula": "Ge7Si9", "space_group": "Pm", "property": "point defect", "of": {"defect": "Sn on Ge's site", "site": ["Ge", "1a", 0.6266, 0, 0.6267]}, "method": {"name": "HSE06 supercell at one k-point, with the atoms held where r²SCAN left them after a search in PBEsol, and corrected for its size", "program": "VASP 6.6.1, with our DFT code for the band gap and the permittivities, and pydefect 0.10.1 for the correction"}, "notes": ["Charges from +2 to −2 were calculated, in a supercell of 96 atoms whose images lie 11.1 Å apart. There, at one mean-value k-point, away from Γ, VASP relaxed 17 defect structures with PBEsol, and then, with r²SCAN, the best at each charge that the defect held. A relaxation stops, often at its first step in the second functional, once it is predicted to gain under 4 meV more in the first or 8 meV in the second, and that gain is counted. One that runs out of steps may have up to 50 meV left. The size correction (after Kumagai and Oba) uses a static permittivity of 13.1. Of three sites it is on the one that is lowest at a charge of 0, by 0.04 and 0.07 eV in PBEsol. Its other charges were started only there, and on another site its levels may differ. Of the 14 sites that Ge has, only three were calculated.", "VASP then ran HSE06 on one of the defect's structures and on the perfect cell, with the atoms held. Those are the states that were stable in r²SCAN or might become so, and the hybrid hasn't tested any other charge. The valence-band top is the perfect cell's highest level, moved by r²SCAN's step from its k-point to the true top, and the gap of 1.0 eV is HSE06's by our DFT code.", "An electron that might trap itself beside it wasn't sought. Only the nearest neighbours are listed, so longer bonds may be left out."], "structure": {"cell": {"a": 11.069, "b": 3.915, "c": 15.656, "beta": 90}, "sites": [["Ge", "1a", 0, 0, 0], ["Ge", "1a", 0.0033, 0, 0.4967], ["Ge", "1a", 0.0076, 0, 0.2487], ["Ge", "1a", 0.1261, 0, 0.6267], ["Ge", "1a", 0.1308, 0, 0.8733], ["Ge", "1a", 0.4998, 0, 0.4986], ["Ge", "1a", 0.6266, 0, 0.6267], ["Ge", "1a", 0.6306, 0, 0.3724], ["Ge", "1b", 0.253, 0.5, 0.1226], ["Ge", "1b", 0.2568, 0.5, 0.6262], ["Ge", "1b", 0.3813, 0.5, 0.2502], ["Ge", "1b", 0.3837, 0.5, 0.9964], ["Ge", "1b", 0.7574, 0.5, 0.625], ["Ge", "1b", 0.8768, 0.5, 0.2483], ["Si", "1a", 0.1286, 0, 0.1228], ["Si", "1a", 0.1329, 0, 0.3737], ["Si", "1a", 0.5038, 0, 0.7532], ["Si", "1a", 0.5066, 0, 0.2467], ["Si", "1a", 0.5094, 0, 0.9981], ["Si", "1a", 0.6292, 0, 0.123], ["Si", "1a", 0.6314, 0, 0.8745], ["Si", "1a", 1.0005, 0, 0.7511], ["Si", "1b", 0.2536, 0.5, 0.3751], ["Si", "1b", 0.2565, 0.5, 0.8725], ["Si", "1b", 0.3753, 0.5, 0.4983], ["Si", "1b", 0.3824, 0.5, 0.7516], ["Si", "1b", 0.751, 0.5, 0.1225], ["Si", "1b", 0.7534, 0.5, 0.874], ["Si", "1b", 0.7551, 0.5, 0.3749], ["Si", "1b", 0.8739, 0.5, 0.9989], ["Si", "1b", 0.8781, 0.5, 0.4972], ["Si", "1b", 0.8799, 0.5, 0.7521]], "relaxed_in": "r²SCAN", "starting_structure": "a calculated one from the Open Quantum Materials Database"}, "values": {"host_band_gap_eV": 0.99, "stable_charges": [0], "transition_levels": []}, "ground_state": {"method": "r²SCAN", "program": "our DFT code", "energy_above_hull_meV_per_atom": 9, "magnetic_order": "none"}, "notes_on_the_results": {"notes": ["The defect is neutral at every Fermi level, with no level found in the gap. No positive state was found to be stable in the gap. No negative state was found to be stable in the gap.", "Counting from the valence-band top, the study from r²SCAN's energies, in the same gap, has no level in the gap.", "At a charge of 0, it has 1 Si at 2.55 Å and 3 Ge at 2.57 Å, where Ge had 1 Si at 2.40 Å and 3 Ge at 2.44 Å.", "The remaining notes are on the crystal's structure and ground state.", "At its size, the gap in r²SCAN is typically 20 to 40% too narrow, by our tests, and can be under half the real one."], "on_the_method": {"known_error": "This sort of defect wasn't checked systematically, but donors' levels deeper than 0.1 eV were 0.3 eV from measured ones on average, and anion vacancies' 0.5 eV."}}, "run_times": {"this_property": ["Our DFT code, r²SCAN single point (32 atoms, 12 k-points): 28 s on 4 vCPUs (Intel Xeon).", "Our DFT code, HSE06 single point with band energies (32 atoms, 18 k-points, bands at 5 k-points): 6.2 min on 32 vCPUs (Intel Xeon).", "Our DFT code, r²SCAN single point with band energies (32 atoms, 36 k-points, bands at 4 k-points): 14 s on 16 vCPUs (Intel Xeon).", "Our DFT code, r²SCAN DFPT Γ-point phonons, permittivity and Born charges with their ground state (32 atoms, 36 k-points, 144-point k-mesh for the field's response in a reduced basis): 2.4 h on 16 vCPUs (Intel Xeon).", "Our DFT code, r²SCAN DFPT permittivity and Born charges with their ground state (32 atoms, 162 k-points, 384-point k-mesh for the density and further k-points of its own for the field's response): 10 min on 32 vCPUs (Intel Xeon).", "pydefect, finite-size charge corrections, 12 runs: 2 s each on 4 vCPUs (AMD EPYC), summing to 24 s.", "Its runs, timed or not, include those on the perfect crystal, and the semilocal search for the defect's structures."]}}